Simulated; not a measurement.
{"formula": "Y5Ir4Si14", "space_group": "P2_1/c", "property": "relaxed structure and formation energy", "method": {"name": "r²SCAN", "program": "dft", "known_error": "On alloys and other crystals with few anions or none in our tests, it missed measured formation enthalpies by 0.05 eV per atom and volumes by 1.5% on average. Its competing phases and elements may have used any of our builds. Put on one zero, their energies agreed within 0.13 meV per atom in nine of ten, but about one magnetic run in fifty ended in another state."}, "notes": ["A learned potential took the relaxation's first steps, and DFT finished it. No distortion of lower symmetry was looked for, except any that an order of spins or orbitals brings, so the crystal may be unstable against one.", "The values with spin–orbit coupling rest on a further run, with no atom moved. All the others leave it out.", "The hull is built from a list of measured and predicted phases of these elements, in the same method. Most of those were relaxed by a learned potential and then loosely by DFT, which in a few left the potential's cell as it was.", "In our tests the cohesive energies of 22 transition metals missed by 0.4 eV per atom on average, and a compound carries its elements' errors in proportion.", "The states at the Fermi level are averaged over about 0.1 eV.", "A label such as Y1 counts that element's sites, in the structure's order.", "The formation energy is relative to hcp Y (ferromagnetic in r²SCAN, unlike the real metal; the moments lower that metal by about 40 meV per Y atom), fcc Ir and diamond Si.", "Our list of phases has no other structure of this formula, so none was compared."], "structure": {"cell": {"a": 12.699, "b": 8.013, "c": 7.932, "beta": 98.79}, "sites": [["Y", "2a", 0, 0, 0], ["Y", "4e", 0.369, 0.2503, 0.3408], ["Y", "4e", 0.3693, 0.7488, 0.8434], ["Ir", "4e", 0.0002, 0.6276, 0.8709], ["Ir", "4e", 0.2485, 0.5003, 0.5608], ["Si", "4e", -0.0011, 0.166, 0.3343], ["Si", "4e", 0.1817, 0.2169, 0.5494], ["Si", "4e", 0.182, 0.7165, 0.0404], ["Si", "4e", 0.1825, 0.0044, 0.7601], ["Si", "4e", 0.1823, 0.5041, 0.8291], ["Si", "4e", 0.4441, 0.4992, 0.6105], ["Si", "4e", 0.4442, 0.0002, 0.6132]], "relaxed_in": "r²SCAN", "before_relaxation": {"source": "a guess, made by putting other elements into another crystal's structure, and relaxing or resizing it with learned potentials", "space_group": "P2_1/c", "cell": {"a": 12.635, "b": 8.032, "c": 7.934, "beta": 98.78}, "sites": [["Y", "2a", 0, 0, 0], ["Y", "4e", 0.3691, 0.2488, 0.3423], ["Y", "4e", 0.3692, 0.7497, 0.8412], ["Ir", "4e", 0.0002, 0.6273, 0.8712], ["Ir", "4e", 0.2486, 0.5001, 0.5602], ["Si", "4e", 0.0001, 0.167, 0.333], ["Si", "4e", 0.182, 0.2172, 0.549], ["Si", "4e", 0.1821, 0.7168, 0.0407], ["Si", "4e", 0.1828, 0.0044, 0.7602], ["Si", "4e", 0.1832, 0.5043, 0.8293], ["Si", "4e", 0.4428, 0.5002, 0.6097], ["Si", "4e", 0.4461, 0.0004, 0.614]]}}, "values": {"formation_energy_eV_per_atom": -0.811, "energy_above_hull_meV_per_atom": 0, "cohesive_energy_eV_per_atom": 5.79, "band_gap_eV": 0.0, "states_at_fermi_level_per_eV_per_atom": 0.34, "unenhanced_sommerfeld_coefficient_mJ_per_K2_per_mol_of_atoms": 0.79, "density_g_per_cm3": 6.69, "volume_Å3_per_atom": 17.34, "magnetic_order": "none", "formation_energy_with_spin_orbit_eV_per_atom": -0.805, "band_gap_with_spin_orbit_eV": 0.0, "states_at_fermi_level_with_spin_orbit_per_eV_per_atom": 0.33, "dimensions_of_bonding": 3, "is_polar": false, "nearest_neighbours_Å": {"Ir–Si": 2.32, "Si–Si": 2.39, "Y–Si": 2.95}, "neighbours": {"Y1": "12 Si at 2.97 to 3.22 Å and 6 Ir (2 at 3.11, 2 at 3.12 and 2 at 3.16 Å)", "Y2 and Y3": "10 Si at 2.95 to 3.13 Å and 2 Ir at 3.19 to 3.21 Å", "Ir1": "7 Si at 2.32 to 2.59 Å, 1 Ir at 2.89 Å and 2 Y at 3.11 and 3.16 Å", "Ir2": "5 Si at 2.40 to 2.45 Å and 5 Y at 3.12 to 3.21 Å", "Si1": "3 Ir (1 at 2.32, 1 at 2.36 and 1 at 2.37 Å), 4 Si at 2.67 to 2.70 Å and 2 Y at 2.97 and 2.98 Å", "Si2, Si3, Si4 and Si5": "3 Si at 2.39 to 2.70 Å, 2 Ir at 2.40 to 2.59 Å and 3 Y at 3.05 to 3.22 Å [2 more Si at 3.20 Å]", "Si6": "2 Si at 2.42 Å, 1 Ir at 2.45 Å and 6 Y at 2.96 to 3.09 Å", "Si7": "2 Si at 2.42 and 2.45 Å (110° apart) and 6 Y at 2.95 to 3.09 Å"}, "shortest_distances_of_other_pairs_Å": {"Y–Y": 3.83}, "lowest_mixture_of_other_formulas": [{"formula": "Y2Ir3Si5", "space_group": "Ibam", "share_of_atoms": 0.58, "formation_energy_eV_per_atom": -1.048, "structure_is_from": "the Materials Project"}, {"formula": "Y3Si5", "space_group": "P-62c", "share_of_atoms": 0.271, "formation_energy_eV_per_atom": -0.725, "structure_is_from": "our own calculations"}, {"formula": "Si", "share_of_atoms": 0.15}], "energy_above_that_mixture_meV_per_atom": -8}, "notes_on_the_results": {"notes": ["The relaxed crystal is itself among the listed phases, one built by analogy with a form of Y₅Os₄Si₁₄.", "No lower state came from starting with parallel or opposed spins."]}, "run_times": {"relaxation_and_ground_state": ["The learned potential PET-MAD, first guess at the structure, which DFT may not use (46 atoms): 21 s on 4 vCPUs (AMD EPYC).", "r²SCAN single point, 12 runs: from 12 s (46 atoms, 48 k-points, light settings) to 3.2 min (92 atoms, 24 k-points, spin-polarised, light settings) on 16 vCPUs, summing to 10 min.", "r²SCAN relaxation (46 atoms, 60 k-points, 6 steps): 75 s on 16 vCPUs (Intel Xeon).", "r²SCAN single point with band energies (46 atoms, 60 k-points, bands at 120 k-points): 85 s on 16 vCPUs (Intel Xeon).", "r²SCAN single point with density of states (46 atoms, 24 k-points, 192-point k-mesh for the density of states): 33 s on 16 vCPUs (AMD EPYC).", "r²SCAN+SOC single point with density of states (46 atoms, 24 k-points, 192-point k-mesh for the density of states): 3.7 min on 16 vCPUs (Intel Xeon).", "Together these used 4.6 vCPU-hours."]}}